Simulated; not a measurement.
{"formula": "C9H10ClNO3", "space_group": "Cc", "property": "spin–orbit splittings at the band edges", "method": {"name": "r²SCAN with spin–orbit coupling", "program": "dft", "known_error": "In our tests on 11 semiconductors with no atom heavier than tellurium, r²SCAN's split-off energies were typically 5% under the measured ones (in Carrier and Wei, arXiv:cond-mat/0403409), while its gaps are usually too narrow, and its spin splittings have had only one test against measurement (Sakano et al., arXiv:1205.3005)."}, "notes": ["The bands, and so the gap, were made self-consistent with spin–orbit coupling, with no atom moved.", "Coordinates of k are in the reciprocal axes of the conventional cell.", "The remaining notes are on the crystal's structure and ground state.", "In a crystal of molecules, the gap in r²SCAN+rVV10 was typically 35 to 45% narrower than by G₀W₀ in our tests."], "values": {"r²SCAN_gap_without_the_coupling_eV": 4.18, "r²SCAN_gap_with_the_coupling_eV": 4.18, "valence_top_at": "near k = (0.5, 0, −0.5)", "conduction_bottom_at": "Γ", "valence_spin_splitting_meV": 0, "valence_spin_splitting_coefficient_α_eV_Å": "under 0.05", "conduction_spin_splitting_meV": 0, "conduction_spin_splitting_coefficient_α_eV_Å": "under 0.05"}, "structure": {"cell": {"a": 5.436, "b": 29.472, "c": 5.846, "beta": 108.9}, "sites": [["C", "4a", 0, 0.0523, 0], ["C", "4a", 0.0461, 0.1485, 0.1723], ["C", "4a", 0.0446, 0.1712, 0.9628], ["C", "4a", 0.1334, 0.0638, 0.27], ["C", "4a", 0.1876, 0.305, 0.6909], ["C", "4a", 0.188, 0.2821, 0.4827], ["C", "4a", 0.2451, 0.1123, 0.2752], ["C", "4a", 0.3658, 0.3394, 0.7858], ["C", "4a", 0.3664, 0.2942, 0.3689], ["H", "4a", 0.0297, 0.0594, 0.561], ["H", "4a", 0.049, 0.2961, 0.7815], ["H", "4a", 0.0495, 0.2551, 0.4082], ["H", "4a", 0.1447, 0.4588, 0.25], ["H", "4a", 0.1486, 0.4502, 0.547], ["H", "4a", 0.1834, 0.1619, 0.8732], ["H", "4a", 0.2763, 0.0039, 0.367], ["H", "4a", 0.3868, 0.1113, 0.1792], ["H", "4a", 0.3667, 0.3565, 0.9499], ["H", "4a", 0.3652, 0.277, 0.2045], ["O", "4a", 0.1381, 0.0496, 0.8663], ["O", "4a", 0.3463, 0.0347, 0.368], ["O", "4a", 0.4473, 0.4402, 0.8838], ["N", "4a", 0.2463, 0.4537, 0.4274], ["Cl", "4a", 0.4301, 0.1262, 0.584]], "relaxed_in": "r²SCAN+rVV10", "starting_structure": "a measured one from the Crystallography Open Database"}, "ground_state": {"method": "r²SCAN+rVV10", "program": "dft", "energy_above_hull_meV_per_atom": 227, "magnetic_order": "none"}, "notes_on_the_results": {"notes": ["Without the coupling, neither edge is a threefold level that lies clear of the other bands, so no split-off energy is given.", "Spins at the valence edge: the band's two branches lie within 1 meV of each other. Near the zone-boundary point k = (0.5, 0.5, −0.5) they have no splitting that is linear in k, or one with a coefficient under 0.05 eV Å.", "Spins at the conduction edge: the band's two branches lie within 1 meV of each other. Near Γ they have no splitting that is linear in k, or one with a coefficient under 0.05 eV Å. The fit gives about 0.005, which is too small to be resolved here.", "The remaining notes are on the crystal's structure and ground state.", "Its volume ends 6% smaller than in the measured structure from which it began. The calculation leaves out thermal and zero-point expansion."]}, "run_times": {"this_property": ["r²SCAN single point, 2 runs (48 atoms): 10 s (30 k-points) and 21 s (120 k-points) on 16 vCPUs (AMD EPYC).", "r²SCAN single point with band energies, 4 runs (48 atoms, 30 k-points): from 14 s (bands at 7 k-points) to 24 s (bands at 63 k-points) on 16 vCPUs (AMD EPYC), summing to 71 s.", "r²SCAN+SOC single point with band energies (48 atoms, 30 k-points, with a search for the band edges over many further k-points): 94 s on 16 vCPUs (AMD EPYC).", "Together these used 52 vCPU-minutes."]}}